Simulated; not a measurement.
{"formula": "TaOBr2", "space_group": "C2/m", "property": "one free layer's structure and bands, and the energy to peel it off the crystal", "method": {"name": "r²SCAN+rVV10, with HSE06 for the gap that is marked so", "program": "dft", "known_error": "In our tests its exfoliation energies lay within the wide scatter of measurements for three crystals and 35% under the one measurement for a fourth, the gaps of 11 monolayers were on average a fifth narrower than tunnelling spectra give on a substrate (which itself narrows them), and the ionisation energies of three dichalcogenides were within 0.15 eV of the usual values on a substrate, so that with the narrow gaps their affinities came out 0.4 to 0.6 eV too large, while wide-gap BN's ionisation energy was 1.5 eV too small. Those tests were all without HSE06."}, "notes": ["X lies along the layer's a, and Y along its b.", "The layer's other figures leave out spin–orbit coupling.", "The shortest contact between the crystal's layers is Br–Br.", "The layer was relaxed with about 14 Å of vacuum between its images, keeping its symmetry, and wasn't tested for distortions or unstable vibrations. Its cell is converged to about 0.3% by its stress, with any steps made between relaxations in fixed cells.", "The space group and the ground state are the bulk crystal's, as are the sizes of the errors in the later notes, though their warnings about the method hold for the layer too.", "The remaining notes are on the crystal's structure and ground state.", "The gap of a halide in r²SCAN+rVV10 is typically 25 to 35% too narrow, by our tests."], "caution": "Some of these results are doubtful; see the notes after them.", "structure": {"free_layer": {"layer_group_in_its_standard_setting": "pmmm", "cell": {"a": 3.837, "b": 6.938, "gamma": 90.0}, "columns": ["element", "x", "y", "height_Å"], "atoms": [["Ta", 0.0, 0.2871, 0.0], ["Ta", 0.0, 0.7129, 0.0], ["O", 0.5, 0.2764, 0.0], ["O", 0.5, 0.7236, 0.0], ["Br", 0.0, 0.5, -2.116], ["Br", 0.0, 0.0, -1.78], ["Br", 0.0, 0.0, 1.78], ["Br", 0.0, 0.5, 2.116]], "relaxed_in": "r²SCAN+rVV10"}, "bulk_crystal": {"cell": {"a": 14.044, "b": 3.837, "c": 6.953, "beta": 105.26}, "sites": [["Ta", "4i", -0.0003, 0, 0.2128], ["O", "4i", 0.499, 0, 0.2234], ["Br", "4i", 0.1315, 0, 0.5688], ["Br", "4i", 0.1556, 0, 0.0843]], "relaxed_in": "r²SCAN+rVV10", "starting_structure": "a calculated one from the Open Quantum Materials Database"}}, "values": {"exfoliation_energy_meV_per_Å2": 15.1, "exfoliation_energy_meV_per_atom": 50, "layer_band_gap_eV": 1.21, "layer_gap_is_direct": false, "layer_least_direct_gap_eV": 1.45, "layer_valence_top_at": "X", "layer_conduction_bottom_at": "Y", "layer_band_gap_hse06_eV": 1.87, "layer_band_gap_with_spin_orbit_eV": 1.19, "layer_ionisation_energy_eV": 5.68, "layer_electron_affinity_eV": 4.47, "layer_magnetic_order": "none", "layer_thickness_between_outermost_nuclei_Å": 4.23, "layer_strain_when_freed_percent": {"least": -0.2, "greatest": 0.0}, "layer_spacing_in_the_crystal_Å": 6.77, "shortest_contact_between_layers_Å": 3.7}, "ground_state": {"method": "r²SCAN+rVV10", "program": "dft", "energy_above_hull_meV_per_atom": 0, "magnetic_order": "none"}, "notes_on_the_results": {"notes": ["Where the edges lie is less sure than the gap, since other valleys may come close.", "In HSE06, by the DFT code, at the same positions and without spin–orbit coupling, the layer's gap is 1.87 eV, indirect by 0.25 eV. The crystal's gap in HSE06 is 1.78 eV.", "In the DFT code's r²SCAN+rVV10, the layer's gap is 1.19 eV with spin–orbit coupling and 1.21 eV without.", "The remaining notes are on the crystal's structure and ground state.", "Learned potentials relaxed some other structures of this formula and put them higher, and DFT didn't calculate them, so one may still be lower."]}, "run_times": {"this_property": ["r²SCAN+rVV10 single point, 6 runs (8 atoms): from 10 s (96 k-points) to 14 s (24 k-points, cell with vacuum) on 4 vCPUs (Intel Xeon), summing to 70 s.", "r²SCAN+rVV10 relaxation in a fixed cell, 4 runs (8 atoms, 24 k-points, cell with vacuum): from 6 s (4 steps) to 11 s (5 steps) on 16 vCPUs (Intel Xeon), summing to 29 s.", "r²SCAN+rVV10 single point with band energies, 2 runs (8 atoms, bands at 45 k-points, cell with vacuum): 9 s (24 k-points) and 10 s (20 k-points) on 16 vCPUs (Intel Xeon).", "r²SCAN+rVV10 single point with band energies, 6 runs (8 atoms, cell with vacuum): from 11 s (20 k-points, bands at 6 k-points) to 24 s (24 k-points, bands at 31 k-points) on 4 vCPUs (Intel Xeon), summing to 92 s.", "HSE06 single point with band energies (8 atoms, 30 k-points, bands at 3 k-points): 16 s on 32 vCPUs (AMD EPYC).", "HSE06 single point with band energies (8 atoms, 96 k-points, bands at 2 k-points): 14 s on 16 vCPUs (Intel Xeon).", "r²SCAN+rVV10+SOC single point with band energies (8 atoms, 16 k-points, bands at 14 k-points, cell with vacuum): 12 s on 16 vCPUs (Intel Xeon).", "Together these used 39 vCPU-minutes."]}}